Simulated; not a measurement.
{"formula": "Zr3CSbN", "space_group": "P-3m1", "property": "Mössbauer parameters", "of": {"nucleus": "121Sb"}, "method": {"name": "r²SCAN", "program": "dft", "known_error": "In our tests its isomer shifts missed 16 measured ones by 0.5 mm/s on average, and its quadrupole couplings missed 83 measured ones of various elements, three of them Sb's, by 10% in the median."}, "notes": ["The parameters are for atoms at rest. Velocities are for the γ ray of 37.13 keV. The coupling is eQVzz, for the ground level's tabulated quadrupole moment Q of −543 mb (Stone, IAEA, INDC(NDS)-0833, 2021).", "The isomer shift is against InSb, from the density at the nucleus by a straight line that is fitted to the measured shifts of 16 sites. In our tests that line put InSb itself at +0.47 mm/s, and not at zero. How well it ranks similar crystals hasn't been tested.", "Spin–orbit coupling is left out, which can move the gradients at and beside Sb. In our tests it moved some heavy elements' by next to nothing, and Bi's in Bi₂Se₃ by over half."], "values": {"sites": {"Sb": {"isomer_shift_mm_per_s": 0.33, "quadrupole_coupling_mm_per_s": 8.52, "Vzz_1e21_V_per_m2": -19.4, "asymmetry": 0, "Vzz_axis": "along c"}}}, "structure": {"cell": {"a": 3.385, "c": 19.225}, "sites": [["Zr", "1a", 0, 0, 0], ["Zr", "1b", 0, 0, 0.5], ["Zr", "2d", "1/3", "2/3", 0.1286], ["Zr", "2d", "1/3", "2/3", 0.3664], ["C", "2d", "1/3", "2/3", 0.5726], ["Sb", "2c", 0, 0, 0.2463], ["N", "2d", "1/3", "2/3", 0.9331]], "relaxed_in": "r²SCAN", "starting_structure": "a calculated one from the Open Quantum Materials Database"}, "ground_state": {"method": "r²SCAN", "program": "dft", "energy_above_hull_meV_per_atom": 115, "magnetic_order": "none"}, "notes_on_the_results": {"notes": ["By Löwdin's projections, Sb's valence shell holds 1.58 s and 3.58 p electrons, of which the p orbital along the axis of Vzz holds 1.33 electrons, and the two across it 1.12 each on average. These counts move charge from anions to cations, so they compare only between sites with like neighbours, and to about 0.03 electron. In our tests such counts followed large changes of a gradient, but not always those of about 10%. In a few test crystals an s electron was worth about −19 mm/s of shift, and a p electron +1."]}, "run_times": {"this_property": ["r²SCAN single point with electric field gradients (12 atoms, 1,444 k-points): 7 s on 16 vCPUs (AMD EPYC).", "r²SCAN single point with electric field gradients (12 atoms, 450 k-points): 21 s on 4 vCPUs (Intel Xeon).", "r²SCAN single point (12 atoms, 450 k-points): 30 s on 4 vCPUs (Intel Xeon).", "Together these used 5.3 vCPU-minutes."]}}